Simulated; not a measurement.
{"formula": "SrLaFeO4", "space_group": "I4mm", "property": "dielectric response", "method": {"name": "r²SCAN+U (U = 2.5 eV on Fe) finite displacements for the vibrations and the Born charges, by forces and Berry phases, and HSE06 perturbation theory for the electronic permittivity, at 0 K, in its magnetic order and averaged over that order's domains", "program": "dft", "known_error": "In our tests of this method on magnetic insulators in which HSE06 gave a value, most of them with a U, the electronic permittivity was typically 5% from the measured one (12 crystals, whose mean errors reached 10%), and the static one typically 7% (15, many measured at room temperature, whose mean errors reached 21%)."}, "notes": ["Perturbation theory here doesn't take r²SCAN with spin, so the electronic permittivity is HSE06's, on the same structure.", "The indices and the reflectance, at normal incidence, hold well below the gap and above the vibrations, and the polarisability is by Clausius and Mossotti's relation. A single permittivity is a mean over directions, and the single index and the reflectance follow from the mean electronic permittivity. The principal indices are listed lowest first, and the birefringence is their spread.", "Tensors have x along a and y in the plane of a and b, and a Born tensor is that of the atom at its site's listed position, with a row for each direction of the field. An element's sites are numbered in the structure's order.", "The listed frequencies are harmonic, at Γ and transverse, with each degenerate set given once. Stability away from Γ wasn't calculated.", "The static permittivity is for a cell that keeps its shape, so it leaves out any part from a piezoelectric strain.", "The remaining notes are on the crystal's structure and ground state.", "In our tests on oxides, the gap in r²SCAN with a U missed measured ones by 0.5 eV on average, and was about as often too wide as too narrow.", "r²SCAN+U can choose the wrong magnetic order, or give one to a crystal that really has none."], "structure": {"cell": {"a": 3.885, "c": 12.613}, "sites": [["Sr", "2a", 0, 0, 0], ["La", "2a", 0, 0, 0.2836], ["Fe", "2a", 0, 0, 0.6361], ["O", "2a", 0, 0, 0.4713], ["O", "2a", 0, 0, 0.8092], ["O", "4b", 0, 0.5, 0.1477]], "relaxed_in": "r²SCAN+U (U = 2.5 eV on Fe)", "starting_structure": "a calculated one from the Materials Project"}, "values": {"static_permittivity": 37.3, "electronic_permittivity": 4.58, "ionic_permittivity": 32.8, "refractive_index": 2.14, "principal_refractive_indices": [2.138, 2.142, 2.142], "birefringence": 0.004, "reflectance_below_the_gap": 0.132, "electronic_polarisability_Å3_per_formula_unit": 12.4, "static_permittivity_tensor": [[43.5, 0, 0], [0, 43.5, 0], [0, 0, 25.0]], "electronic_permittivity_tensor": [[4.59, 0, 0], [0, 4.59, 0], [0, 0, 4.57]], "born_charges_e": [{"site": "Sr", "mean": 2.49, "tensor": [[2.33, 0, 0], [0, 2.33, 0], [0, 0, 2.81]]}, {"site": "La", "mean": 4.11, "tensor": [[3.93, 0, 0], [0, 3.93, 0], [0, 0, 4.45]]}, {"site": "Fe", "mean": 3.89, "tensor": [[4.07, 0, 0], [0, 4.07, 0], [0, 0, 3.53]]}, {"site": "O1", "mean": -2.6, "tensor": [[-1.88, 0, 0], [0, -1.88, 0], [0, 0, -4.03]]}, {"site": "O2", "mean": -2.6, "tensor": [[-2.54, 0, 0], [0, -2.54, 0], [0, 0, -2.74]]}, {"site": "O3", "mean": -2.64, "tensor": [[-3.61, 0, 0], [0, -2.3, 0], [0, 0, -2.01]]}], "infrared_active_frequencies_cm-1": [83, 133, 195, 221, 226, 243, 245, 308, 466, 497, 627], "permittivity_that_each_adds": [12.4, 9.6, 0.02, 0.47, 0.11, 0.0, 6.21, 3.31, 0.0, 0.11, 0.5], "other_optical_frequencies_cm-1": [263], "highest_polar_longitudinal_frequency_cm-1": 711}, "ground_state": {"method": "r²SCAN+U", "program": "dft", "energy_above_hull_meV_per_atom": 11, "magnetic_order": "antiferromagnetic"}, "notes_on_the_results": {"notes": ["Of the 32.8 that the ions add to the mean permittivity, 12.4 comes from the vibration at 83 cm⁻¹ (kinetic energy 52% La, 24% O and 20% Sr), 9.60 from that at 133 cm⁻¹ (52% Sr and 41% O) and 6.21 from that at 245 cm⁻¹ (73% O, 15% Fe and 12% Sr). The polar vibrations' mean frequency, weighted by what each adds and taken over inverse squares, is 115 cm⁻¹.", "The lowest optical vibration's kinetic energy is 52% La, 24% O and 20% Sr, and the highest one's 92% O.", "For comparison, the crystal was relaxed again and calculated wholly in PBEsol, with a U of 3.5 eV on Fe. Its volume there is 1.9% smaller. Its gap on the k-mesh is then 2.04 eV. That gives a mean electronic permittivity of 5.72 and a static one of 48.0, with the lowest vibration at 72 cm⁻¹. That relaxation, and any run in PBEsol with phonons or Berry phases, count in this record's times, but not in its values.", "The remaining notes are on the crystal's structure and ground state.", "The crystal lies 11 meV per atom above another structure of this formula, one from our own calculations in space group P4/nmm."]}, "run_times": {"this_property": ["r²SCAN+U finite-difference Γ-point phonons with their ground state (14 atoms, 96 k-points, spin-polarised): 2.7 min on 16 vCPUs (AMD EPYC).", "r²SCAN+U single point with Berry-phase polarisation, 19 runs (14 atoms, 6×6×6 k-mesh, spin-polarised): 12 to 37 s each on 16 vCPUs (AMD EPYC), summing to 7.6 min.", "HSE06 single point (14 atoms, 36 k-points, spin-polarised): 28 s on 16 vCPUs (AMD EPYC).", "HSE06 DFPT permittivity and Born charges with their ground state (14 atoms, 36 k-points, further k-points of its own for the field's response, spin-polarised): 4.2 min on 32 vCPUs (AMD EPYC).", "PBEsol+U single point, 2 runs (14 atoms, spin-polarised): 12 s (75 k-points) and 23 s (200 k-points) on 4 vCPUs (AMD EPYC).", "PBEsol+U relaxation (14 atoms, 75 k-points, spin-polarised, 6 steps): 14 s on 16 vCPUs (AMD EPYC).", "PBEsol+U single point with band energies (14 atoms, 200 k-points, bands at 64 k-points, spin-polarised): 15 s on 16 vCPUs (AMD EPYC).", "PBEsol+U single point with band energies (14 atoms, 200 k-points, bands at 22 k-points, spin-polarised): 31 s on 4 vCPUs (AMD EPYC).", "PBEsol+U DFPT Γ-point phonons, permittivity and Born charges with their ground state (14 atoms, 96 k-points, further k-points of its own for the field's response, spin-polarised): 71 s on 16 vCPUs (AMD EPYC).", "PBEsol+U DFPT Γ-point phonons with their ground state (14 atoms, 320 k-points, spin-polarised): 2.1 min on 16 vCPUs (AMD EPYC).", "Together these used 6.2 vCPU-hours."]}}